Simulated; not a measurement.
{"formula": "Sb2TeSe2", "space_group": "Pnma", "property": "refractive index and optical absorption", "method": {"name": "r²SCAN+rVV10 by independent particles, moved to HSE06's gap, without excitons, local fields, phonons or spin–orbit coupling", "program": "dft", "known_error": "In our tests on 54 crystals with direct gaps over 1.2 eV, it missed the refractive index measured below the gap by 3% on average, while Abbe numbers were about a quarter too high, and absorption near the edge was often only half the measured."}, "notes": ["If p, d or f levels of Sb and Te form a band edge, spin–orbit coupling mixes them, which can brighten a weak or forbidden transition, though not one that parity forbids, and can shrink the spread between polarisations.", "Coordinates of k are in the reciprocal axes of the conventional cell.", "The remaining notes are on the crystal's structure and ground state.", "Without spin–orbit coupling, a narrow gap in r²SCAN+rVV10 of a compound of Sb, Te, Hg or Tl can be too wide as well as too narrow."], "caution": "Some of these results are doubtful; see the notes after them.", "structure": {"cell": {"a": 8.672, "b": 5.703, "c": 12.73}, "sites": [["Sb", "4c", 0.1565, 0.25, 0.094], ["Sb", "4c", 0.1473, 0.25, 0.7719], ["Te", "4c", 0.3723, 0.25, 0.9305], ["Se", "4c", 0.3705, 0.25, 0.2387], ["Se", "4c", 0.399, 0.25, 0.5992]], "relaxed_in": "r²SCAN+rVV10", "starting_structure": "a calculated one from the Alexandria database"}, "values": {"refractive_index_at_long_wavelengths": 5.51, "electronic_permittivity": 30.4, "refractive_index_at_589_nm": 3.69, "refractive_index_at_589_nm_by_polarisation": {"along a": 4.47, "along b": 2.93, "along c": 4.51}, "birefringence_at_long_wavelengths": 3.275, "birefringence_at_589_nm": 1.585, "abbe_number": null, "onset_of_direct_absorption_at_1_per_μm_eV": 0.55, "onset_above_band_gap_eV": 0.19, "onset_of_direct_absorption_at_10_per_μm_eV": 0.74, "direct_absorption_at_589_nm_per_μm": 48, "efficiency_of_an_ideal_solar_cell_0.5_μm_thick_by_direct_absorption_percent": 7.6}, "ground_state": {"method": "r²SCAN+rVV10", "program": "dft", "energy_above_hull_meV_per_atom": 92, "magnetic_order": "none"}, "notes_on_the_results": {"notes": ["Every transition is moved up by 0.20 eV, which makes the least direct gap 0.51 eV, as in HSE06. The band gap in HSE06 is 0.36 eV, and without phonons nothing is absorbed between the two.", "The transition across r²SCAN+rVV10's least direct gap, at a point near k = (0, 0.44, 0), is weak: its Kane energy 2|p|²/m is 0.29 eV, as a mean over polarisations (0.00 along a, 0.00 along b and 0.88 along c). The first transition at that point whose mean Kane energy is 1 eV or more lies 0.28 eV higher.", "Some polarisation reaches 1 per μm at 0.54 eV, and at 0.69 eV all of them do, a spread of 0.14 eV. By axis, it is first reached at 0.69 eV along a, 0.54 eV along b and 0.55 eV along c.", "Up to 8 eV, the mean ε₂, smoothed by 0.1 eV, has peaks of 36 at 0.9 eV and 22 at 2.7 eV.", "Light of 589 nm lies above the direct gap, so the index there is the real part of a complex one, which we haven't tested and which can change fast with the wavelength. The mean index rises by 0.1583 from 656 to 486 nm, for an Abbe number of 17.0, which doesn't count, since the crystal absorbs at or near those wavelengths.", "Sunlight (AM1.5G) offers 67.4 mA/cm² above the band gap of 0.36 eV, of which a film 500 nm thick on a mirror, with no reflection at its front, absorbs 65.0 by direct transitions. With only the radiative loss of a perfect absorber with that gap, a film's efficiency would be 7.6%.", "Spin–orbit coupling, which is left out, narrows the least direct gap by 0.06 eV, and may move the onsets by as much.", "The onsets share the error of HSE06's gap. In our tests on 27 semiconductors to which it gave under 1 eV, HSE06 missed the measured gap by 0.2 eV on average.", "The remaining notes are on the crystal's structure and ground state.", "Another structure of this formula, one from the Materials Project in space group R3m, whose strongest bonds, judged by their lengths, form layers, lies 83 meV per atom below the crystal.", "The ground state's band edges weren't searched for again with spin–orbit coupling, so its gap with that may be too wide."]}, "run_times": {"this_property": ["HSE06 single point with band energies, 4 runs (20 atoms, 45 k-points): from 55 s (bands at 11 k-points) to 83 s (bands at 10 k-points) on 32 vCPUs (AMD EPYC), summing to 4.4 min.", "r²SCAN+rVV10 single point with independent-particle optics (20 atoms, 48 k-points, 24-point k-mesh for the optics, 265 bands, k·p interpolation between the k-points): 58 s on 16 vCPUs (AMD EPYC).", "r²SCAN+rVV10 single point with independent-particle optics (20 atoms, 48 k-points, 1 k-point for the optics, 27 empty bands): 32 s on 16 vCPUs (AMD EPYC).", "Together these used 2.7 vCPU-hours."]}}